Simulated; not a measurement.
{"formula": "BaPd2Ag3", "space_group": "P6/mmm", "property": "plasma frequency and Fermi velocity", "method": {"name": "r²SCAN", "program": "The DFT code and BoltzTraP2 26.3.1", "known_error": "In our tests on 28 metals, its plasma frequencies missed the measured ones by 13% in the median and were mostly too high, most of all in the magnets Fe and FeSn, at 1.7 and 2.6 times the measured."}, "notes": ["BoltzTraP2 interpolated the bands from 330 irreducible k-points. The sums over the Fermi surface are at 300 K, without spin–orbit coupling. The plasma frequency is Drude's, unscreened. All electrons are taken to have one mean free path λ, which isn't calculated. Correlations that make electrons heavier are left out."], "structure": {"cell": {"a": 5.672, "c": 4.527}, "sites": [["Ba", "1a", 0, 0, 0], ["Pd", "2c", "1/3", "2/3", 0], ["Ag", "3g", 0.5, 0, 0.5]], "relaxed_in": "r²SCAN", "starting_structure": "a calculated one from the Open Quantum Materials Database"}, "values": {"plasma_frequency_eV": 4.87, "rms_fermi_velocity_1e5_m_per_s": 8.07, "resistivity_times_mean_free_path_1e-16_ohm_m2": 17.2, "lowest_plasma_frequency_eV": 4.65, "highest_plasma_frequency_eV": 5.29, "resistivity_times_mean_free_path_along_best_axis_1e-16_ohm_m2": 15.4, "resistivity_times_mean_free_path_along_worst_axis_1e-16_ohm_m2": 18.3}, "ground_state": {"method": "r²SCAN", "program": "dft", "energy_above_hull_meV_per_atom": 13, "magnetic_order": "none"}, "notes_on_the_results": {"notes": ["The plasma frequency is 4.65 eV in the ab plane and 5.29 along c, with a root mean square of 4.87. On their own k-mesh, these sums have 0.29 states per eV and atom at the Fermi level.", "The resistivity times λ is 18.3 × 10⁻¹⁶ Ω m² in the ab plane and 15.4 along c, with a harmonic mean of 17.2."]}, "run_times": {"this_property": ["r²SCAN single point with band energies, 2 runs (6 atoms, 441 k-points): 12 s (bands at 60 k-points) and 12 s (bands at 152 k-points) on 4 vCPUs (AMD EPYC).", "r²SCAN single point with band energies, 3 runs (6 atoms, 441 k-points): from 7 s (bands at 330 k-points) to 13 s (bands at 320 k-points) on 16 vCPUs (AMD EPYC), summing to 29 s.", "BoltzTraP2, band interpolation and Boltzmann transport, 3 runs (6 atoms, 3 bands): from 8 s (60 irreducible k-points) to 9 s (330 irreducible k-points) on 4 vCPUs (AMD EPYC), summing to 25 s.", "Together these used 11 vCPU-minutes."]}}